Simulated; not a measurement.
{"formula": "Y3Cu8In", "space_group": "R3m", "property": "plasma frequency and Fermi velocity", "method": {"name": "r²SCAN", "program": "The DFT code and BoltzTraP2 26.3.1", "known_error": "In our tests on 28 metals, its plasma frequencies missed the measured ones by 13% in the median and were mostly too high, most of all in the magnets Fe and FeSn, at 1.7 and 2.6 times the measured."}, "notes": ["BoltzTraP2 interpolated the bands from 826 irreducible k-points. The sums over the Fermi surface are at 300 K, without spin–orbit coupling. The plasma frequency is Drude's, unscreened. All electrons are taken to have one mean free path λ, which isn't calculated. Correlations that make electrons heavier are left out."], "values": {"plasma_frequency_eV": 2.67, "rms_fermi_velocity_1e5_m_per_s": 3.11, "resistivity_times_mean_free_path_1e-16_ohm_m2": 22.6, "lowest_plasma_frequency_eV": 2.38, "highest_plasma_frequency_eV": 2.8, "resistivity_times_mean_free_path_along_best_axis_1e-16_ohm_m2": 20.3, "resistivity_times_mean_free_path_along_worst_axis_1e-16_ohm_m2": 29.3}, "structure": {"cell": {"a": 5.145, "c": 25.438}, "sites": [["Y", "3a", 0, 0, 0], ["Y", "3a", 0, 0, 0.1256], ["Y", "3a", 0, 0, 0.5088], ["Cu", "3a", 0, 0, 0.3156], ["Cu", "3a", 0, 0, 0.817], ["Cu", "9b", 0.1668, 0.8332, 0.3995], ["Cu", "9b", 0.1695, 0.8305, 0.8995], ["In", "3a", 0, 0, 0.6321]], "relaxed_in": "r²SCAN", "starting_structure": "a calculated one from the Alexandria database"}, "ground_state": {"method": "r²SCAN", "program": "dft", "energy_above_hull_meV_per_atom": 85, "magnetic_order": "none"}, "notes_on_the_results": {"notes": ["The plasma frequency is 2.80 eV in the ab plane and 2.38 along c, with a root mean square of 2.67. On their own k-mesh, these sums have 0.46 states per eV and atom at the Fermi level.", "The resistivity times λ is 20.3 × 10⁻¹⁶ Ω m² in the ab plane and 29.3 along c, with a harmonic mean of 22.6."]}, "run_times": {"this_property": ["r²SCAN single point with band energies (12 atoms, 256 k-points, bands at 50 k-points): 55 s on 4 vCPUs (Intel Xeon).", "r²SCAN single point with band energies, 6 runs (12 atoms, 256 k-points): from 15 s (bands at 132 k-points) to 68 s (bands at 320 k-points) on 16 vCPUs, summing to 3.5 min.", "BoltzTraP2, band interpolation and Boltzmann transport, 4 runs (12 atoms, 5 bands): from 2 s (50 irreducible k-points) to 5 s (826 irreducible k-points) on 4 vCPUs (AMD EPYC), summing to 13 s.", "Together these used 60 vCPU-minutes."]}}